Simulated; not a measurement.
{"fragment": "RuI3", "formula": "RuI3", "face": "RuAl(100)", "about": "Part of a network of reactions for the thermal atomic layer deposition of RuAl on itself. The slab was cut from the crystal at rev-vdW-DF2's lattice (a = 2.993 Å), and is 8.8 Å thick, with its lowest 57% of atoms held and Al outermost. In rev-vdW-DF2 it had the lowest surface energy of 8 endings of 5 low-index faces that aren't polar, each in its smallest cell, at chemical potentials midway between those of the film's equilibria with its two neighbouring solids. In rev-vdW-DF2's tests of this slab with Cl, CO and an adatom, a finer k-mesh than the energies' moved an energy of adsorption by up to 0.02 eV (0.9%), a wider cell (where the site was the same) by 0.02 eV (0.9%), and more held layers by 0.02 eV (1.2%), where the percentages are of those energies' mean size.", "method": "Plane-wave PAW DFT. rev-vdW-DF2 made the structures and vibrations, from starts that learned potentials proposed, and r²SCAN+rVV10, optB88-vdW and RPBE are single points on those structures. optB88-vdW is close kin to rev-vdW-DF2, so their agreement shows little, and RPBE has no dispersion, so it binds large fragments too weakly. A star marks what is adsorbed. Each fragment is alone in its cell on a clean face, where a film that grows is crowded and rough. Energies are electronic, with no zero-point energy unless they say so. The slab is Al48Ru36, with its lowest 48 atoms held, in a cell of 1.07 nm² by 25 Å, with a dipole correction. Its k-mesh is 2×2 shifted for structures and 3×3 for energies, which are extrapolated from a Gaussian smearing of 0.2 eV. Each energy had a search for lower electronic states. rev-vdW-DF2's also tested for a magnet, and the other methods have spin only where it found one. Free molecules and solids were relaxed in rev-vdW-DF2 too, in cells and meshes of their own, and each method has one cutoff for them and the slab. Atoms count as bonded within 1.22 times the sum of their covalent radii plus 0.1 Å, and hollows of different stacking aren't told apart. Wavenumbers are with the slab held still, so by the reduced mass the stretch of a bond to one of its atoms is too low, by up to about half where that atom is much the lighter.", "search": "The learned potential PET-MAD relaxed 112 starts, which were made by docking it at random sites. It then tried 64 changes to the lowest. Another learned potential relaxed 144 more starts. DFT relaxed 3 of the proposed structures.", "known_errors": ["Against 9 binding energies of H, O and small molecules on Ru, Rh and Ir, derived from measurements, the mean absolute error was 0.33 eV (29% of the mean size) in rev-vdW-DF2, 0.49 (43%) in r²SCAN+rVV10, 0.33 (29%) in optB88-vdW and 0.29 (25%) in RPBE. In rev-vdW-DF2, all of them were too strong. RPBE's error is mostly that of NH₃ and two alkanes, which it binds too weakly or not at all. In rev-vdW-DF2, 7 differences between them of over 0.2 eV (0.61 on average) were 25% off, and 100% had the right sign. So rev-vdW-DF2 missed our pass mark (0.2 eV and 25%, with differences under 50% off and 85% right in sign). Trends between faces are barely tested. No measured case had a halogen, a precursor or a large ligand, or was on Mo or a compound.", "In all 26 whole reactions that were checked against tabulated enthalpies (of metal halides, carbonyls and RuO₄), all four methods put the way from the gaseous precursor to the film too far uphill, by a mean 1.6 to 1.9 eV a molecule (47% to 57% of the mean size). Their spread doesn't show this error, and how it's shared among the steps is unknown.", "A random 75 early fragments were searched again, about three times as hard and from another seed. In rev-vdW-DF2 that found a state over 0.1 eV lower (3% of a mean formation energy) in 6 of them, by at most 0.8 eV. The larger ones among them had had about 50 to 65 starts on PET-MAD, where later ones have 112."], "first_starts_that_became_something_else_on_PET-MAD": {"RuI2* + I*": 40, "RuI* + 2 I*": 1}, "adsorption_energy_eV": {"reaction": "RuI3(g) → RuI3*", "unpaired_electrons_in_the_gas": 3, "rev-vdW-DF2": -5.75, "r²SCAN+rVV10": -5.28, "optB88-vdW": -5.76, "RPBE": -4.42, "range": "1.34 eV, 25% of their mean size (0.48 eV without RPBE)", "signs": "agree"}, "formation_energy_eV": {"reaction": "Ru(solid) + 3 HI(g) → RuI3* + 1.5 H2(g)", "rev-vdW-DF2": -4.06, "r²SCAN+rVV10": -3.98, "optB88-vdW": -4.35, "RPBE": -3.25, "range": "1.10 eV, 28% of their mean size (0.37 eV without RPBE)", "signs": "agree"}, "desorption": {"about": "Whole, by detailed balance with an ideal gas, assuming that every collision sticks with no barrier, on 15 sites a nm². It may react sooner. The adsorbate's atoms vibrate harmonically on a rigid slab, with imaginary modes and those under 50 cm⁻¹ raised to that, which understates the entropy of what is loosely bound.", "°C": [200, 300, 400], "rev-vdW-DF2_zero_point_change_on_adsorbing_eV": 0.01, "free_energy_of_adsorption_at_10_Pa_eV": {"rev-vdW-DF2": [-4.26, -3.97, -3.68], "r²SCAN+rVV10": [-3.8, -3.5, -3.21], "optB88-vdW": [-4.28, -3.98, -3.69], "RPBE": [-2.94, -2.64, -2.35]}, "log10_rate_constant_per_s": {"rev-vdW-DF2": [-41.9, -31.4, -24.1], "r²SCAN+rVV10": [-36.9, -27.3, -20.6], "optB88-vdW": [-42.0, -31.5, -24.2], "RPBE": [-27.7, -19.7, -14.1], "range": [14.3, 11.8, 10.1], "range_without_RPBE": [5.1, 4.2, 3.6]}}, "in_rev-vdW-DF2": {"bonded": "Ru to 4 Al and 1 Ru; I to 1 Al (×3)", "bonds_to_the_slab_Å": {"Ru1–Al(s)": [2.47, 2.5, 2.5, 2.52], "Ru1–Ru(s)": [2.92], "I2–Al(s)": [2.75], "I3–Al(s)": [2.87], "I4–Al(s)": [2.82]}, "own_bonds_Å": {"Ru1–I2": 2.92, "Ru1–I3": 2.81, "Ru1–I4": 2.82}, "bader_charge_e": -3.03, "bader_charges_e": {"Ru1": -1.43, "I2": -0.58, "I3": -0.5, "I4": -0.52}, "work_function_eV": {"clean": 3.36, "with_it": 5.04}, "d_band_centre_of_the_bonded_atoms_when_clean_eV": -1.24, "largest_move_of_a_slab_atom_Å": 0.2, "wavenumbers_cm-1": "14 23 31 40 48 56 79 91 101 143 155 160", "structure_Å": "Ru1 0.00 0.00 1.54; I2 -0.68 2.50 2.90; I3 -2.01 -1.50 2.82; I4 2.46 -0.37 2.87; Ru(s) 0.03 -0.04 -1.38; Al(s) 0.43 -2.02 0.15; Al(s) -0.40 2.03 0.20; Al(s) 2.08 0.33 0.17; Al(s) -2.01 -0.47 0.14"}, "doubts": ["Some of these results are doubtful; see the notes after them."], "notes_on_the_results": {"doubts": ["In DFT 2 of its 3 starts didn't stay whole, and the lowest of those became RuI2* + I*, so this minimum may be a high and short-lived one, whose energy is no guide to how strongly the face binds it."]}, "run_times": ["a search for a fragment's poses with the learned potential PET-MAD (88 atoms): 520 s on 16 vCPUs (AMD EPYC).", "relaxations with a learned potential, and not DFT (88 atoms): 7 s on one shared H100.", "rev-vdW-DF2 relaxation of a slab, 4 runs (84 to 88 atoms): 28 to 476 s each on 16 vCPUs (AMD EPYC).", "rev-vdW-DF2 single point on a slab, with a search for lower electronic states, 3 runs (84 to 88 atoms): 19 to 280 s each on 16 vCPUs (AMD EPYC).", "r²SCAN+rVV10 single point on a slab, with a search for lower electronic states, 2 runs (84 to 88 atoms): 89 to 212 s each on 16 vCPUs (AMD EPYC).", "optB88-vdW single point on a slab, with a search for lower electronic states, 2 runs (84 to 88 atoms): 42 to 54 s each on 16 vCPUs (AMD EPYC).", "RPBE single point on a slab, with a search for lower electronic states, 2 runs (84 to 88 atoms): 21 to 51 s each on 16 vCPUs (AMD EPYC).", "rev-vdW-DF2 force constants of an adsorbate by finite differences in the DFT code (88 atoms): 363 s on 16 vCPUs (AMD EPYC)."]}